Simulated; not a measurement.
{"formula": "PtS2", "space_group": "R-3m", "property": "Seebeck coefficient against doping and temperature", "of": {"carriers": "holes"}, "method": {"name": "Boltzmann equation at a constant relaxation time, on HSE06's bands with spin–orbit coupling, as our own script fitted them to its levels and r²SCAN's", "program": "The DFT code and BoltzTraP2 26.3.1", "known_error": "In our only tests with gaps over 1 eV in r²SCAN, on three oxides and TiCoSb, whose gaps reach 2.2 eV, it fell short of all 14 measured coefficients, typically by a third."}, "notes": ["BoltzTraP2 interpolated the bands from 556 k-points that symmetry leaves distinct, and misses further points near the edges by about 1 meV.", "Each mass is that of one parabolic band with as many holes and the same conductivity or Seebeck coefficient.", "The values without an axis are for grains of all orientations side by side.", "While one sign of carrier conducts, the coefficient depends on how the relaxation time changes with energy, and not on its length. The second set of values has scattering in proportion to the density of states, which in doped crystals missed measurements by more, nearly always falling short, and sometimes had the wrong sign.", "Doping only moves the Fermi level in the static crystal's bands, which is crude at 10²¹ per cm³. Phonon drag and polarons are left out, and whether the crystal can be so doped or so heated isn't calculated.", "The remaining notes are on the crystal's structure and ground state.", "The gap in r²SCAN+rVV10 is typically 20 to 30% too narrow, by our tests."], "caution": "Some of these results are doubtful; see the notes after them.", "values": {"net_doping_per_cm3": [1e+18, 1e+19, 1e+20, 1e+21], "seebeck_coefficient_microvolt_per_K": {"300 K": [678, 480, 284, 107], "600 K": [760, 562, 364, 176], "900 K": [805, 607, 409, 215]}, "seebeck_coefficient_with_scattering_by_density_of_states_microvolt_per_K": {"300 K": [627, 429, 238, 72], "600 K": [722, 523, 327, 147], "900 K": [779, 581, 384, 197]}, "seebeck_coefficient_by_axis_microvolt_per_K": {"a": {"300 K": [682, 484, 288, 113], "600 K": [769, 571, 373, 185], "900 K": [814, 616, 418, 223]}, "c": {"300 K": [668, 470, 274, 89], "600 K": [735, 537, 339, 146], "900 K": [774, 576, 378, 182]}}, "conductivity_over_relaxation_time_1e18_per_ohm_m_s": {"300 K": [0.023, 0.23, 2.3, 21], "600 K": [0.02, 0.2, 2.0, 18], "900 K": [0.018, 0.18, 1.8, 17]}, "conductivity_over_relaxation_time_by_axis_1e18_per_ohm_m_s": {"a": {"300 K": [0.025, 0.25, 2.5, 23], "600 K": [0.022, 0.22, 2.2, 21], "900 K": [0.021, 0.21, 2.0, 20]}, "c": {"300 K": [0.021, 0.21, 2.0, 17], "600 K": [0.015, 0.15, 1.5, 13], "900 K": [0.012, 0.12, 1.2, 10]}}, "fermi_level_below_the_valence_band_top_eV": {"300 K": [-0.14, -0.08, -0.02, 0.07], "600 K": [-0.34, -0.22, -0.1, 0.04], "900 K": [-0.56, -0.38, -0.2, 0.0]}, "conductivity_mass_in_electron_masses": {"300 K": [1.2, 1.2, 1.2, 1.4], "600 K": [1.4, 1.4, 1.4, 1.5], "900 K": [1.6, 1.6, 1.6, 1.7]}, "seebeck_mass_in_electron_masses": {"300 K": [4.2, 4.2, 4.2, 3.9], "600 K": [3.9, 3.9, 3.9, 3.9], "900 K": [3.7, 3.7, 3.7, 3.6]}, "highest_power_factor_over_relaxation_time_1e10_W_per_m_K2_s": {"300 K": 27, "600 K": 56, "900 K": 77}, "doping_at_that_power_factor_per_cm3": {"300 K": 5e+20, "600 K": 1e+21, "900 K": 1e+21}, "seebeck_coefficient_at_that_power_factor_microvolt_per_K": {"300 K": 161, "600 K": 176, "900 K": 215}, "gap_of_these_bands_eV": 2.11}, "structure": {"cell": {"a": 3.523, "c": 18.561}, "sites": [["Pt", "3a", 0, 0, 0], ["S", "6c", 0, 0, 0.4005]], "relaxed_in": "r²SCAN+rVV10", "starting_structure": "a calculated one from the Alexandria database"}, "ground_state": {"method": "r²SCAN+rVV10", "program": "dft", "energy_above_hull_meV_per_atom": 38, "magnetic_order": "none"}, "notes_on_the_results": {"notes": ["The bands are r²SCAN's, corrected by a fit to HSE06's own levels at 60 k-points. Near the edges the fit misses a point that is left out of it by about 4 meV, on average.", "The bands have a gap of 2.11 eV, against a gap of 1.55 eV in r²SCAN with spin–orbit coupling.", "Within 0.3 eV of their top, the valence bands have maxima at a point near k = (0.12, 0.13, 0.02) (6 valleys). Here k is in the reciprocal axes of the conventional cell. Valleys with a barrier of under 15 meV between them count as one.", "The highest power factor is sought among the dopings of 10¹⁷ to 10²¹ per cm³ that give the coefficient the carriers' own sign, and leave the Fermi level within 0.5 eV of the gap. At 600 and 900 K it is still rising at one of those limits.", "The remaining notes are on the crystal's structure and ground state.", "The crystal lies 38 meV per atom above another structure of this formula, a measured one (COD 1541044) in space group P-3m1."]}, "run_times": {"this_property": ["r²SCAN single point, 2 runs (3 atoms): 3 s (196 k-points) and 5 s (578 k-points) on 4 vCPUs (AMD EPYC).", "r²SCAN single point with band energies, 3 runs (3 atoms, 196 k-points): from 3 s (bands at 100 k-points) to 5 s (bands at 70 k-points) on 4 vCPUs (AMD EPYC), summing to 11 s.", "r²SCAN+SOC single point with band energies, 4 runs (3 atoms, 196 k-points): from 8 s (bands at 12 k-points) to 12 s (bands at 66 k-points) on 4 vCPUs (AMD EPYC), summing to 36 s.", "r²SCAN+SOC single point with band energies, 2 runs (3 atoms, 196 k-points): 8 s (bands at 263 k-points) and 12 s (bands at 279 k-points) on 16 vCPUs (AMD EPYC).", "Gaussian-process model of a hybrid's correction to the bands, 3 runs: 2 s each on 4 vCPUs (AMD EPYC), summing to 6 s.", "HSE06+SOC single point with band energies, 2 runs (3 atoms, 81 k-points, light settings): 21 s (bands at 20 k-points) and 24 s (bands at 28 k-points) on 16 vCPUs (AMD EPYC).", "BoltzTraP2, band interpolation and Boltzmann transport (3 atoms, 5 bands, 556 irreducible k-points): 8 s on 4 vCPUs (AMD EPYC).", "BoltzTraP2, band interpolation and search for valleys (3 atoms, 5 bands, 556 irreducible k-points): 6 s on 4 vCPUs (AMD EPYC).", "Together these used 22 vCPU-minutes."]}}